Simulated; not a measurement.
{"formula": "AcMnO4", "space_group": "I4_1/amd", "property": "relaxed structure and formation energy", "method": {"name": "r²SCAN+U (U = 1.7 eV on Mn)", "program": "dft", "known_error": "On oxides and halides with a U in our tests, it missed measured formation enthalpies by 0.03 eV per atom and volumes by 1% on average."}, "notes": ["A learned potential took the relaxation's first steps, and DFT finished it. No distortion of lower symmetry was looked for, except any that an order of spins or orbitals brings, so the crystal may be unstable against one.", "The values with spin–orbit coupling rest on a further run, with no atom moved and the spins started along c. All the others leave it out.", "The hull is built from a list of measured and predicted phases of these elements, in the same method. Most of those were relaxed by a learned potential and then loosely by DFT, which in a few left the potential's cell as it was.", "The energies of the metals with a U, and of O₂, F₂ and Cl₂, each have a shift that is fitted to measured formation enthalpies.", "The formation energy is relative to Mn's fitted energy, fcc Ac and O₂'s fitted energy.", "Our list of phases has no other structure of this formula, so none was compared.", "Actinium has no stable isotope, so this crystal is radioactive.", "In our tests on oxides, the gap in r²SCAN with a U missed measured ones by 0.5 eV on average, and was about as often too wide as too narrow.", "r²SCAN+U can choose the wrong magnetic order, or give one to a crystal that really has none."], "caution": "Some of these results are doubtful; see the notes after them.", "structure": {"origin_choice": 2, "cell": {"a": 7.6, "c": 6.658}, "sites": [["Mn", "4a", 0, 0.75, 0.125], ["Ac", "4b", 0, 0.25, 0.375], ["O", "16h", 0, 0.0775, 0.7141]], "relaxed_in": "r²SCAN+U (U = 1.7 eV on Mn)", "before_relaxation": {"source": "a calculated one from the Alexandria database", "space_group": "I4_1/amd", "origin_choice": 2, "cell": {"a": 7.669, "c": 6.696}, "sites": [["Mn", "4a", 0, 0.75, 0.125], ["Ac", "4b", 0, 0.25, 0.375], ["O", "16h", 0, 0.0771, 0.7108]]}}, "values": {"formation_energy_eV_per_atom": -2.522, "energy_above_hull_meV_per_atom": 78, "band_gap_eV": 1.68, "gap_is_direct": false, "least_direct_gap_eV": 1.76, "density_g_per_cm3": 5.98, "volume_Å3_per_atom": 16.02, "magnetic_order": "antiferromagnetic", "kind_of_order_is_decided_in_this_method": true, "net_moment_μB_per_formula_unit": 0.0, "formation_energy_with_spin_orbit_eV_per_atom": -2.52, "band_gap_with_spin_orbit_eV": 1.64, "dimensions_of_bonding": 3, "is_polar": false, "nearest_neighbours_Å": {"Mn–O": 1.69, "Ac–O": 2.56}, "neighbours": {"Mn": "4 O at 1.69 Å [MnO₄ tetrahedron, angles 102 to 114°]", "Ac": "8 O (4 at 2.56 and 4 at 2.61 Å) [distorted AcO₈ triangular dodecahedron]", "O": "1 Mn at 1.69 Å and 2 Ac at 2.56 and 2.61 Å"}, "shortest_distances_of_other_pairs_Å": {"Mn–Ac": 3.33}, "lowest_mixture_of_other_formulas": [{"formula": "Ac4Mn3O12", "space_group": "R-3m", "share_of_atoms": 0.528, "formation_energy_eV_per_atom": -2.975, "structure_is_from": "our own calculations"}, {"formula": "Ac4Mn6O19", "space_group": "I23", "share_of_atoms": 0.403, "formation_energy_eV_per_atom": -2.558, "structure_is_by_analogy": true}, {"formula": "O2", "share_of_atoms": 0.069}], "energy_above_that_mixture_meV_per_atom": 78}, "notes_on_the_results": {"notes": ["Through its 4 O, Mn shares edges with 2 Ac, and corners with 4 Ac. Through its 8 O, Ac shares edges with 2 Mn and 4 Ac, and corners with 4 Mn.", "Occupations of the d shells' natural orbitals, out of 1 for each spin, with U = 1.7 eV on Mn: Mn, majority 0.99 × 2, 0.48 × 3 and minority 0.39 × 2, 0.36, 0.26 × 2.", "The electrons with a U may settle in several states, and this is the lowest that a search found in this cell.", "The band gap is indirect, from the zone-boundary point k = (0.5, 0.5, 0.5) to a point near k = (0, 0, 0.58). The least direct gap lies at a point near k = (0.23, 0.23, 0.51). Here k is in the reciprocal axes of the conventional cell."]}, "run_times": {"relaxation_and_ground_state": ["The learned potential PET-OMat, first guess at the structure, which DFT may not use (12 atoms): 7 s on 4 vCPUs (AMD EPYC).", "r²SCAN+U single point, 11 runs: from 8 s (12 atoms, 45 k-points, light settings) to 1.8 min (12 atoms, 192 k-points, spin-polarised) on 4 vCPUs (Intel Xeon), summing to 5.7 min.", "r²SCAN+U single point, 3 runs (24 atoms, 32 k-points, spin-polarised, light settings): 12 to 17 s each on 16 vCPUs (Intel Xeon), summing to 41 s.", "r²SCAN+U search for the lowest filling of the orbitals, 2 runs (12 atoms, 3×3×3 k-mesh, spin-polarised, light settings): 19 to 27 s each on 4 vCPUs (Intel Xeon).", "r²SCAN+U relaxation (12 atoms, 45 k-points, spin-polarised, 6 steps): 2.3 min on 4 vCPUs (Intel Xeon).", "r²SCAN+U single point with band energies (12 atoms, 192 k-points, bands at 38 k-points, spin-polarised): 43 s on 16 vCPUs (Intel Xeon).", "r²SCAN+U single point with band energies, 3 runs (12 atoms, spin-polarised): from 39 s (32 k-points, bands at 10 k-points) to 1.9 min (192 k-points, bands at 21 k-points) on 4 vCPUs (Intel Xeon), summing to 3.7 min.", "r²SCAN+U+SOC single point with band energies (12 atoms, 32 k-points, bands at 10 k-points): 3.1 min on 4 vCPUs (Intel Xeon).", "Together these used 85 vCPU-minutes."]}}